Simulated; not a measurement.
{"step": "Si2Cl6* → SiCl2SiCl3* + Cl*", "covered_by": "Cl*, 12 in the cell, or 7.6 a nm²", "face": "IrSi(011)", "about": "Part of a network of reactions for the thermal atomic layer deposition of IrSi on itself. The slab was cut from the crystal at rev-vdW-DF2's lattice (a = 5.556, b = 3.295, c = 6.265 Å), and is 7.4 Å thick, with its lowest 50% of atoms held and Si outermost. In rev-vdW-DF2 it had the lowest surface energy, by only 1 to 3%, of 38 endings of 9 low-index faces that aren't polar, each in its smallest cell, at chemical potentials midway between those of the film's equilibria with its two neighbouring solids. In rev-vdW-DF2's tests of this slab with Cl, CO and an adatom, a finer k-mesh than the energies' moved an energy of adsorption by up to 0.03 eV (1.6%), and more held layers by 0.07 eV (4.1%), where the percentages are of those energies' mean size.", "method": "Plane-wave PAW DFT in our DFT code. rev-vdW-DF2 made the structures and vibrations, from starts that learned potentials proposed, and r²SCAN+rVV10, optB88-vdW and RPBE are single points on those structures. optB88-vdW is close kin to rev-vdW-DF2, so their agreement shows little. RPBE has no dispersion, so it binds large fragments too weakly, to the slab and to each other. A star marks what is adsorbed. Energies are electronic, with no zero-point energy unless they say so. PET-MAD ran with D3 dispersion. The slab is Ir48Si48, with its lowest 48 atoms held, in a cell of 1.57 nm² by 27.5 Å, with a dipole correction. Its k-mesh is 2×2 shifted for structures and 2×2 shifted for energies, which are extrapolated from a Gaussian smearing of 0.2 eV. Each energy had a search for lower electronic states. rev-vdW-DF2's also tested for a magnet, and the other methods have spin only where it found one. In a bond or a structure the slab's atoms are marked (s) and the layer's (l), and z is from the slab's highest atom under the layer alone. Atoms count as bonded within 1.22 times the sum of their covalent radii plus 0.1 Å, and hollows of different stacking aren't told apart. Wavenumbers are with the slab held still, so by the reduced mass the stretch of a bond to one of its atoms is too low, by up to about half where that atom is much the lighter. The layer is held still too, so the stretch of a heavy atom's bond to one of its light atoms can be several times too low. The layer's copies are spectators, and whatever the equation names is added to them. Every structure has that same count, which stay whole on the slab but are arranged anew, and its energy is taken against the layer alone, as its own search arranged it, which needn't be the lowest way. What is added can squeeze the spectators into the rest of a small cell, which can cost more than on a wide face at this coverage. Only a metal atom that is added, bare or in a complex, may bond to spectators, and not if one of its ligands is their like. Any other bond to one counts as another species, and so as another step. Whether such a layer would form, or last at a process's temperature, isn't tested here. Each reactant and product is at its lowest found, in a cell of its own with the whole layer. But Si2Cl6* was sought by landing the free molecule, so a lower form may lie behind a barrier. A path may pass through such a form, and the values still count from the given one.", "the_layer_alone_in_rev-vdW-DF2": {"copies_by_their_bonds": {"Cl to 1 Si": 8, "Cl to 2 Ir": 4}}, "search": "The learned potential PET-MAD began 18 scans and 40 guesses with the bonds half made, tried tops in 112 further arrangements of the spectators, and refined the lowest. DFT tried 1 of its lowest paths, and a lower one may exist. Moves between sites, of the spectators too, are taken to be faster than the step.", "known_errors": ["Against 15 barriers of small molecules on Ru, Rh, Ir and NiAl, derived from measurements (three are those of functionals that match molecular beams, one of them RPBE), the mean absolute error was 0.41 eV (46% of the mean size) in rev-vdW-DF2, 0.50 (55%) in r²SCAN+rVV10, 0.35 (39%) in optB88-vdW and 0.16 (18%) in RPBE. On average rev-vdW-DF2 put the 7 from the gas 0.56 eV (77%) too low, the 5 splittings on the surface 0.29 eV (31%) too low and the 3 recombinations 0.28 eV (22%) too high. In rev-vdW-DF2, 29 differences between them of over 0.2 eV (0.87 on average) were 58% off, and 86% had the right sign. So rev-vdW-DF2 missed our pass mark (0.2 eV and 25%, with differences under 50% off and 85% right in sign). RPBE met it. Trends between faces are barely tested. No measured case had a halogen, a precursor or a large ligand, or was on Mo or a silicide.", "That check is of clean faces. Among spectators only two values were checked, water's binding among O on Ru and CO's barrier to burning among O on Rh (with 0.44 of a layer, against the measured 0.5), and the mean absolute error was 0.18 eV (20% of the mean size) in rev-vdW-DF2, 0.33 (37%) in r²SCAN+rVV10, 0.18 (21%) in optB88-vdW and 0.27 (30%) in RPBE. These are too few for a pass.", "A lower arrangement may exist. A fragment that is no step's reactant has seldom had such a start.", "Of 161 random states and tops on covered faces, a search twice as long from another seed found one lower by over 0.1 eV for 29 (18%), by 1.12 eV at most, and only a higher one for 25. It found one for 1 of the 2 that had none.", "In 14 random cases with no spin in the narrower cells, VASP's r²SCAN+rVV10 gave the saddles' heights over their two ends within 0.008 eV of this program's on average (1.0% of their mean size), and 0.04 eV at worst."], "outcome": "The top is a saddle that was converged on DFT's forces, with a negative curvature along its mode. DFT relaxations from its two sides gave the structures before and after it. Those could stop at 0.05 eV/Å, so either may be a shelf and no true minimum.", "top_above_the_reactants_eV": {"covered": {"rev-vdW-DF2": 2.42, "r²SCAN+rVV10": 2.46, "optB88-vdW": 2.61, "RPBE": 4.56, "range": "2.14 eV, 71% of their mean size (0.19 eV without RPBE)"}, "clean": {"rev-vdW-DF2": 0.68, "r²SCAN+rVV10": 0.74, "optB88-vdW": 0.72, "RPBE": 1.11}}, "top_above_the_free_molecule_eV": {"covered": {"rev-vdW-DF2": 2.0, "r²SCAN+rVV10": 2.02, "optB88-vdW": 2.0, "RPBE": 4.77, "range": "2.77 eV, 103% of their mean size (0.02 eV without RPBE)", "signs": "agree"}, "clean": {"rev-vdW-DF2": 0.12, "r²SCAN+rVV10": 0.08, "optB88-vdW": 0.0, "RPBE": 1.51}}, "rise_of_the_top_from_the_clean_face_eV": {"rev-vdW-DF2": 1.88, "r²SCAN+rVV10": 1.94, "optB88-vdW": 2.01, "RPBE": 3.26, "range": "1.38 eV, 61% of their mean size (0.13 eV without RPBE)", "signs": "agree"}, "rates": {"about": "By transition-state theory, at kT/h over the highest in free energy of the top and the two sides, with no tunnelling, diffusion or count of equivalent paths. Where two fragments meet, a constant is per site, and is to be multiplied by both coverages. The adsorbate's atoms vibrate harmonically on a rigid slab, with imaginary modes and those under 50 cm⁻¹ raised to that, which understates the entropy of what is loosely bound. They leave out the layer's own vibrations and the entropy of its arrangements. The products apart have no energy here, so no rise to them is counted.", "°C": [200, 300, 400], "forward": {"rev-vdW-DF2_zero_point_change_to_the_top_eV": -0.02, "rev-vdW-DF2_prefactor_over_the_top_at_300_°C_per_s": "2.6e+11", "log10_rate_constant_per_s": {"rev-vdW-DF2": [-14.2, -9.7, -6.5], "r²SCAN+rVV10": [-14.6, -10.1, -6.9], "optB88-vdW": [-16.2, -11.4, -8.0], "RPBE": [-36.9, -28.5, -22.6], "range": [22.7, 18.8, 16.1], "range_without_RPBE": [2.0, 1.7, 1.5]}}, "from_the_gas": {"about": "Of an ideal gas that is trapped at every collision, and then either leaves or takes this step, on 15 sites a nm². It assumes a free way to where the path begins, which may be a ready hole in the layer, so the real chance may be orders of magnitude lower.", "collisions_per_site_and_s_at_10_Pa": [4900.0, 4500.0, 4100.0], "log10_chance_per_collision_if_the_way_in_is_free": {"rev-vdW-DF2": [-27.2, -23.3, -20.5], "r²SCAN+rVV10": [-27.4, -23.4, -20.6], "optB88-vdW": [-27.2, -23.3, -20.5], "RPBE": [-56.7, -47.6, -41.2], "range": [29.5, 24.3, 20.7], "range_without_RPBE": [0.2, 0.1, 0.1]}}}, "in_rev-vdW-DF2": {"apart": {"Si2Cl6*": "it lies clear of the slab", "Cl*": "Cl to 1 Si"}, "along_the_path": {"before": {"eV_against_the_top_on_the_structures_mesh": -1.36, "parting_Si2–Cl4_Å": 2.05, "bonded": "no bond to the slab"}, "top": {"eV_against_the_top_on_the_structures_mesh": 0.0, "parting_Si2–Cl4_Å": 2.35, "bonded": "Si to 1 Si; Cl to 1 Ir"}, "after": {"eV_against_the_top_on_the_structures_mesh": -0.6, "parting_Si2–Cl4_Å": 3.58, "bonded": "Si to 1 Si; Cl to 2 Ir"}}, "at_the_top": {"bonds_to_the_slab_Å": {"Si2–Si(s)": [2.78], "Cl4–Ir(s)": [2.51]}, "own_bonds_Å": {"Cl1–Si2": 2.1, "Si2–Cl3": 2.11, "Si2–Cl4": 2.35, "Si2–Si5": 2.35, "Si5–Cl6": 2.04, "Si5–Cl7": 2.05, "Si5–Cl8": 2.05}, "bader_charge_e": -0.2, "bader_charges_e": {"Cl1": -0.68, "Si2": 1.69, "Cl3": -0.69, "Cl4": -0.5, "Si5": 2.12, "Cl6": -0.73, "Cl7": -0.71, "Cl8": -0.71}, "work_function_eV": {"the_layer_alone": 5.96, "with_it": 6.13}, "wavenumbers_cm-1": "65i 33 41 50 61 68 87 90 111 115 125 147 175 185 188 212 220 239 357 426 463 546 561 568", "to_the_nearest_spectators_Å": ["Cl1–Cl(l) 3.21", "Cl6–Cl(l) 3.22", "Si2–Cl(l) 3.27"], "structure_Å": "Cl1 0.00 0.00 3.00; Si2 1.45 -1.49 2.73; Cl3 0.87 -2.75 4.32; Cl4 2.04 -3.40 1.49; Si5 3.48 -0.86 3.75; Cl6 4.82 -0.25 2.34; Cl7 4.32 -2.42 4.78; Cl8 3.13 0.67 5.08; Si(s) 1.54 -0.71 0.06; Ir(s) 1.31 -3.10 -0.90; Cl(l) -0.35 2.49 1.02; Cl(l) 8.00 -0.56 1.93; Cl(l) -1.28 -3.10 1.94"}}, "notes": ["In RPBE the reactant lies above the free molecule at this structure, so barriers and rates from that state mean little there."], "run_times": ["a search for a fragment's layers with the learned potential PET-MAD (120 atoms): 4,595 s on 16 vCPUs (AMD EPYC).", "anneals by molecular dynamics, and relaxations with a learned potential, and not DFT (108 atoms): 112 s on one shared H100.", "relaxations with a learned potential, and not DFT (108 atoms): 1 s on one shared H100.", "rev-vdW-DF2 relaxation of a slab in our DFT code, 5 runs (108 atoms): 113 to 213 s each on 16 vCPUs (AMD EPYC).", "rev-vdW-DF2 single point on a slab in our DFT code, with a search for lower electronic states, 4 runs (108 to 116 atoms): 39 to 763 s each on 16 vCPUs (AMD EPYC, Intel Xeon).", "a search for a fragment's poses with the learned potential PET-MAD (104 atoms): 406 s on 16 vCPUs (AMD EPYC).", "a search for a step's saddles with the learned potential PET-MAD, 2 runs (104 to 116 atoms): 1,311 to 2,261 s each on 16 vCPUs (AMD EPYC).", "a search for a fragment's poses among spectators with the learned potential PET-MAD (116 atoms): 392 s on 16 vCPUs (Intel Xeon).", "rev-vdW-DF2 search for a saddle and its ends in our DFT code, with the learned potential PET-MAD choosing the steps (116 atoms): 1,643 s on 16 vCPUs (Intel Xeon).", "r²SCAN+rVV10 single point on a slab in our DFT code, with a search for lower electronic states, 2 runs (108 to 116 atoms): 232 to 371 s each on 16 vCPUs (Intel Xeon).", "optB88-vdW single point on a slab in our DFT code, with a search for lower electronic states, 2 runs (108 to 116 atoms): 63 to 114 s each on 16 vCPUs (Intel Xeon).", "RPBE single point on a slab in our DFT code, with a search for lower electronic states, 2 runs (108 to 116 atoms): 81 to 91 s each on 16 vCPUs (Intel Xeon).", "rev-vdW-DF2 force constants of an adsorbate by finite differences in our DFT code, 2 runs (116 atoms): 508 to 559 s each on 16 vCPUs (AMD EPYC)."]}